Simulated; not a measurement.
{"formula": "Mg3RhAu2In3", "space_group": "P-62m", "property": "relaxed structure and formation energy", "method": {"name": "r²SCAN", "program": "dft", "known_error": "On alloys and other crystals with few anions or none in our tests, it missed measured formation enthalpies by 0.05 eV per atom and volumes by 1.5% on average. Its competing phases and elements may have used any of our builds. Put on one zero, their energies agreed within 0.13 meV per atom in nine of ten, but about one magnetic run in fifty ended in another state."}, "notes": ["A learned potential took the relaxation's first steps, and DFT finished it. No distortion of lower symmetry was looked for, except any that an order of spins or orbitals brings, so the crystal may be unstable against one.", "The values with spin–orbit coupling rest on a further run, with no atom moved. All the others leave it out.", "The hull is built from a list of measured and predicted phases of these elements, in the same method. Most of those were relaxed by a learned potential and then loosely by DFT, which in a few left the potential's cell as it was.", "In our tests the cohesive energies of 22 transition metals missed by 0.4 eV per atom on average, and a compound carries its elements' errors in proportion.", "The states at the Fermi level are averaged over about 0.1 eV.", "The formation energy is relative to hcp Mg, fcc Rh, fcc Au and tetragonal In.", "Our list of phases has no other structure of this formula, so none was compared."], "structure": {"cell": {"a": 7.69, "c": 3.395}, "sites": [["Mg", "3f", 0.3836, 0, 0], ["Rh", "1a", 0, 0, 0], ["Au", "2d", "1/3", "2/3", 0.5], ["In", "3g", 0.7264, 0, 0.5]], "relaxed_in": "r²SCAN", "before_relaxation": {"source": "a calculated one from the Alexandria database", "space_group": "P-62m", "cell": {"a": 7.776, "c": 3.407}, "sites": [["Mg", "3f", 0.3815, 0, 0], ["Rh", "1a", 0, 0, 0], ["Au", "2d", "1/3", "2/3", 0.5], ["In", "3g", 0.7257, 0, 0.5]]}}, "values": {"formation_energy_eV_per_atom": -0.473, "energy_above_hull_meV_per_atom": 10, "cohesive_energy_eV_per_atom": 3.21, "band_gap_eV": 0.0, "states_at_fermi_level_per_eV_per_atom": 0.29, "unenhanced_sommerfeld_coefficient_mJ_per_K2_per_mol_of_atoms": 0.69, "density_g_per_cm3": 8.73, "volume_Å3_per_atom": 19.32, "magnetic_order": "none", "formation_energy_with_spin_orbit_eV_per_atom": -0.482, "band_gap_with_spin_orbit_eV": 0.0, "states_at_fermi_level_with_spin_orbit_per_eV_per_atom": 0.34, "dimensions_of_bonding": 3, "is_polar": false, "nearest_neighbours_Å": {"Rh–In": 2.7, "Au–In": 2.82, "Mg–Au": 2.93}, "neighbours": {"Mg": "4 Au at 2.93 Å, 1 Rh at 2.95 Å, 6 In (4 at 3.13 and 2 at 3.14 Å) and 2 Mg at 3.39 Å", "Rh": "6 In at 2.70 Å and 3 Mg at 2.95 Å", "Au": "3 In at 2.82 Å, 6 Mg at 2.93 Å and 2 Au at 3.39 Å", "In": "2 Rh at 2.70 Å, 2 Au at 2.82 Å, 6 Mg (4 at 3.13 and 2 at 3.14 Å) and 2 In at 3.39 Å"}, "shortest_distances_of_other_pairs_Å": {"Rh–Rh": 3.39}, "lowest_mixture_of_other_formulas": [{"formula": "Mg5Au3", "space_group": "I4/mcm", "share_of_atoms": 0.444, "formation_energy_eV_per_atom": -0.542, "structure_is_from": "Alexandria"}, {"formula": "RhIn3", "space_group": "P4_2/mnm", "share_of_atoms": 0.444, "formation_energy_eV_per_atom": -0.392, "structure_is_from": "the Materials Project"}, {"formula": "MgAu", "space_group": "Pm-3m", "share_of_atoms": 0.111, "formation_energy_eV_per_atom": -0.61, "structure_is_from": "the Materials Project"}], "energy_above_that_mixture_meV_per_atom": 10}, "notes_on_the_results": {"notes": ["The relaxed crystal is itself among the listed phases, one from Alexandria.", "No lower state came from starting with parallel or opposed spins."]}, "run_times": {"relaxation_and_ground_state": ["The learned potential PET-MAD, first guess at the structure, which DFT may not use (9 atoms): 16 s on 4 vCPUs (AMD EPYC).", "r²SCAN single point, 9 runs (9 atoms): from 9 s (300 k-points, light settings) to 21 s (735 k-points) on 4 vCPUs (AMD EPYC), summing to 2.1 min.", "r²SCAN single point, 3 runs (18 atoms, spin-polarised, light settings): from 18 s (150 k-points) to 26 s (198 k-points) on 16 vCPUs (AMD EPYC), summing to 68 s.", "r²SCAN relaxation (9 atoms, 275 k-points, 5 steps): 21 s on 4 vCPUs (AMD EPYC).", "r²SCAN relaxation (9 atoms, 735 k-points, 5 steps): 14 s on 16 vCPUs (AMD EPYC).", "r²SCAN single point with band energies (9 atoms, 300 k-points, bands at 140 k-points): 16 s on 16 vCPUs (AMD EPYC).", "r²SCAN single point with density of states (9 atoms, 144 k-points, 1,152-point k-mesh for the density of states): 21 s on 4 vCPUs (AMD EPYC).", "r²SCAN+SOC single point with density of states (9 atoms, 144 k-points, 1,152-point k-mesh for the density of states): 24 s on 16 vCPUs (AMD EPYC).", "Together these used 45 vCPU-minutes."]}}